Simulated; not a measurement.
{"formula": "LiSmSn2", "space_group": "Cmcm", "property": "electric field gradients and quadrupole couplings", "method": {"name": "r²SCAN", "program": "our DFT code", "known_error": "In our tests on 74 crystals, 83 quadrupole couplings of various elements lay typically 10% from the measured ones, and within 25% four times in five, though small ones can be far off."}, "notes": ["The gradients are for atoms at rest. Vzz is the tensor's principal value of largest size. A coupling is the size of eQVzz/h, for the isotope's tabulated quadrupole moment Q (Stone, IAEA, INDC(NDS)-0833, 2021). A site's number counts its element's sites in the structure's order.", "Spin–orbit coupling is left out, which can move the gradients at and beside Sn. In our tests it moved some heavy elements' by next to nothing, and Bi's in Bi₂Se₃ by over half.", "In our tests on five metals of lanthanides with 4f in the core, each relaxed in both codes, our DFT code's and VASP's gradients at atoms other than the lanthanide and Pt differed by up to a quarter, and small ones and their asymmetries by more.", "Any hyperfine field from the 4f moments of Sm is left out.", "The remaining notes are on the crystal's structure and ground state.", "A real form can lie above another if it is made at high pressure or temperature. DFT can also misrank two forms, as r²SCAN puts rutile above anatase, and hcp Co above bcc.", "Sm is calculated as trivalent, with its 4f electrons held in the core, so their moment and levels are left out. Its PAW file is pslibrary's, regenerated with an added f projector that was set by agreement with VASP.", "The ground state's values with spin–orbit coupling are our DFT code's without it, plus the changes that VASP finds in r²SCAN, since our DFT code can't add it with our PAW files that hold 4f electrons in the core."], "caution": "Some of these results are doubtful; see the notes after them.", "structure": {"cell": {"a": 4.482, "b": 18.989, "c": 4.469}, "sites": [["Li", "4c", 0, 0.1752, 0.25], ["Sm", "4c", 0, 0.3916, 0.25], ["Sn", "4c", 0, 0.0444, 0.25], ["Sn", "4c", 0, 0.7502, 0.25]], "relaxed_in": "r²SCAN", "starting_structure": "a calculated one from the Materials Project"}, "values": {"sites": {"Li": {"Vzz_1e21_V_per_m2": 0.05, "asymmetry": 0.18, "Vzz_axis": "along b (towards a neighbouring Sn)", "isotope": "7Li", "quadrupole_coupling_size_MHz": 0.044, "highest_NQR_line_MHz": 0.022}, "Sm": {"Vzz_1e21_V_per_m2": null}, "Sn1": {"Vzz_1e21_V_per_m2": -8.71, "asymmetry": 0.92}, "Sn2": {"Vzz_1e21_V_per_m2": -20.2, "asymmetry": 0.06}}}, "ground_state": {"method": "r²SCAN", "program": "our DFT code", "energy_above_hull_meV_per_atom": 53, "magnetic_order_without_4f_moments": "none"}, "notes_on_the_results": {"notes": ["In 10²¹ V/m², Vzz comes out as −3.1 (asymmetry 0.57) at Sm. That isn't given as a value, since the 4f electrons are frozen as a round shell, which leaves out their own gradient.", "At Sn1 and Sn2, a coarser mesh of k-points may change the gradient by up to a quarter, or by 0.04 × 10²¹ V/m² where it is small.", "Where the asymmetry is near 1, Vzz's sign and axis say little.", "The remaining notes are on the crystal's structure and ground state.", "Another structure of this formula, one built by analogy with a form of LiSmGe₂, in space group Pnma, lies 26 meV per atom below the crystal."]}, "run_times": {"this_property": ["Our DFT code, r²SCAN single point with electric field gradients, 2 runs (8 atoms): 13 s (1,008 k-points) and 17 s (1,944 k-points) on 16 vCPUs (AMD EPYC)."]}}